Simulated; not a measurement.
{"film": "amorphous In₂O₃", "defect": "one added H", "method": "Plane-wave PAW DFT in VASP 6.6.1, with the potentials In_d, Ga_d_GW, Zn, O and H, at 450 eV, in a periodic amorphous cell of about 72 metal atoms, made self-consistent at the one k-point (¼, ¼, ¼). Each run begins with a rough one in PBEsol, which in a charged cell gives a BRMIX warning, as it starts from neutral atoms. Every run is a single point at a structure that r²SCAN relaxed in our DFT code, in a cell that a learned potential had quenched. A defect's structure is a minimum from a search about one site. It needn't be the lowest there, nor its charge the stable one. The cell has one defect for about 100 O, and a uniform background cancels any charge. Its O are matched to the perfect film's by the least movement, which also names any vacant site, and a distance from the defect is from the nearest of that site and its H. r²SCAN and LAK are meta-GGAs, and HSE06 is a screened hybrid. A shift is a core electron's binding energy, as XPS sees it, less its element's mean in the perfect cell. An initial-state shift has no hole, and is that of the depth of r²SCAN's 1s level, for the metals too. A shift with the hole comes from the cost in total energy of taking an electron from one atom's O 1s, In 3d, Ga 2p or Zn 2p shell and out of the cell, while the valence electrons relax, without spin, and the atoms and the other core electrons are held. That cost less the 1s level's depth is set against its mean over eight O, or two atoms of that metal, drawn at random from the perfect cell, and the difference is added to the initial-state shift. A defect's cell is aligned with the perfect one on the levels of the half of the atoms that lie furthest from the defect. The atoms described are any hydroxyl's O, the nearest metal to any H on metal and, where electrons are trapped, the nearby metal or pair of metals whose spheres gain most s electrons in r²SCAN. Beside an H, those must also match the metals that hold the electrons in our DFT code. If that leaves no O or no metal, the most changed one is added, which is that within 4 Å whose 1s level the defect moves most, up or down. In, Ga and Zn count as bonded to O within 2.65, 2.35 and 2.5 Å, and to H within 2.45, 2.2 and 2.25, and H to O within 1.3.", "film's_making": "The film is modelled by 7 cubic, periodic and stoichiometric cells of 180 atoms, with no surface and no hydrogen of their own. A learned potential cooled each from a melt, at 30 K/ps from 1,900 to 700 K, at no pressure. Most compositions were cooled more slowly, but those like this one then tend to crystallise. 5 more of this film's cells were dropped for beginning to crystallise. r²SCAN relaxed the cells to zero pressure, though a cube keeps a shear stress of about 1 GPa, and aged them: it put a vacancy (neutral, and +2) or a proton at each O, or a hydride beside each metal atom, relaxed, undid that and relaxed again, and kept any form that was over 0.04 eV lower with no O–O or metal–metal bond. A wider search can still find lower ones. A sputtered or ALD film isn't made so, and its structure may differ.", "known_errors": "An initial-state shift can have the wrong sign beside a defect: in our first 450 or so defects, r²SCAN's hole added 0.4 to 1.0 eV at a hydroxyl, and took 0.3 to 1.0 eV from a metal with trapped electrons, 0.2 ± 0.1 from a hydride's metal and 0.1 ± 0.2 from an O beside a vacancy. Beside a charged defect that was alone, with no free carriers, the shifts would be roughly 0.2 eV higher for each positive charge and lower for each negative one, which can be 100% of them, and that isn't added. The few drawn atoms leave the zero of the shifts with a hole unsure by about 0.04 eV, or 8% of a shift of 0.5 eV. In five defects' cells, a cutoff of 600 eV or four k-points moved r²SCAN's shifts by at most 0.01 eV, or 2% of their mean size. Between gases, such shifts were within about 5% of those of PySCF with all electrons, though each metal had only two or three gases. No larger cell was tried, and no second code has repeated a film.", "lab_check": "Against hydroxyls' measured O 1s shifts in eight crystalline hydroxides and oxyhydroxides, r²SCAN's were 14% (0.16 eV) off on average, mostly too small, which passes our bar of 25%. LAK's and HSE06's were 12% off. In amorphous InGaZnO₄, ZnGa₂O₄ and ZnAl₂O₄, seven separations of O 1s from a metal's line, less the same in that metal's own oxide, were 92% (0.23 eV) off in r²SCAN, which misses that bar, though the sources themselves scatter by 0.1 to 0.3 eV. The shifts of metal–metal bonds in GaSe and InSe had the right sign and were 33% too small, but are too few for a test. No shift at a vacancy or a hydride was checked.", "series": "XPS shifts: added H atoms in amorphous In₂O₃", "cell": {"name": "cell 7, site 91", "atoms_with_no_defect": "In72 O108", "side_Å": 13.59, "film's_density_g/cm³": 6.77}, "charge": "−1", "hydrogen_is": "a hydroxyl", "atoms_within_4_Å_of_the_defect_or_described_below,_by_their_numbers_in_this_cell,_xyz_in_Å": "H 180: 0.00 0.00 0.00; O 163: -0.06 0.81 -0.62; O 152: 0.01 -1.34 0.83; In 6: 2.00 0.92 -1.05; In 12: -2.20 0.42 -1.19; In 54: -1.72 -0.09 2.04; O 82: -2.17 1.51 0.68; O 155: 2.53 0.42 1.03; O 172: 1.66 -0.93 -2.12; O 100: -1.48 -1.41 -2.08; In 64: -1.06 -2.70 -0.39; In 10: -0.54 2.84 0.56; In 36: 1.89 -1.58 1.66; O 132: -2.78 -1.23 0.55; O 91: 1.72 2.86 -0.13; In 18: 0.03 -0.64 -3.41; O 92: -1.39 1.03 -3.20; In 45: 0.22 1.35 3.58; O 104: 1.55 2.06 -2.90; O 94: 1.39 -0.95 3.60; O 112: 0.57 3.19 2.32; O 141: 3.40 -2.08 0.20", "about_this_form": ["In r²SCAN this form's highest filled level lies over the conduction edge or within 0.3 eV of it, so in a larger cell the band may take its electrons.", "Its H is bonded as at charge +1, and metals nearby trap the two further electrons. Except in Ga-rich films with no In, such forms nearly always lie over their site's form at +1 in HSE06, even with the Fermi level at the conduction edge.", "The film doesn't go back once this defect is undone, so its changes include a lasting rearrangement."], "atoms": [{"line": "O 1s of atom 163", "is": "a hydroxyl's O", "neighbours_(and_how_many_O_each_metal_has)": "In at 2.11 Å (6 O), In at 2.24 Å (6 O), In at 2.40 Å (5 O); H at 1.022 Å", "from_the_defect_Å": 1.02, "in_the_perfect_film": "In at 2.13 Å (5 O), In at 2.17 Å (5 O), In at 2.29 Å (6 O), In at 2.29 Å (6 O)", "moved_from_there_Å": 0.92, "initial-state_shift_in_r²SCAN_eV": 0.56, "of_which_the_change_from_the_perfect_film_eV": 0.29, "shift_with_the_hole_eV": {"r²SCAN": 1.09, "LAK": 1.2, "HSE06": 1.05}}, {"line": "In 3d of atom 45", "is": "a metal with a share of the trapped electrons", "neighbours": "O at 2.16, 2.16, 2.26, 2.37 and 2.58 Å; nearest metal In at 2.86 Å", "from_the_defect_Å": 3.84, "in_the_perfect_film": "O at 2.04, 2.11, 2.13, 2.18 and 2.19 Å; nearest metal In at 3.10 Å", "moved_from_there_Å": 0.44, "s_electrons_gained_in_r²SCAN": 0.13, "initial-state_shift_in_r²SCAN_eV": 0.49, "of_which_the_change_from_the_perfect_film_eV": 0.21, "shift_with_the_hole_eV": {"r²SCAN": -0.38, "LAK": -0.41, "HSE06": -0.54}}, {"line": "In 3d of atom 54", "is": "a metal with a share of the trapped electrons", "neighbours": "O at 2.15, 2.15, 2.18, 2.21 and 2.45 Å; nearest metal In at 2.86 Å", "from_the_defect_Å": 2.67, "in_the_perfect_film": "O at 2.00, 2.06, 2.08, 2.25 and 2.25 Å; nearest metal In at 3.30 Å", "moved_from_there_Å": 0.28, "s_electrons_gained_in_r²SCAN": 0.05, "initial-state_shift_in_r²SCAN_eV": -0.02, "of_which_the_change_from_the_perfect_film_eV": 0.18, "shift_with_the_hole_eV": {"r²SCAN": -0.73, "LAK": -0.81, "HSE06": -0.89}}], "other_atoms_within_4_Å": {"columns": "the atom (and its neighbours), its distance from the defect in Å, its initial-state shift in r²SCAN, and the change in that from the perfect film, in eV", "rows": ["O 152 (In3) 1.58 -0.04 0.19", "In 6 (6 O) 2.44 -0.01 -0.27", "In 12 (6 O, was 5 O) 2.54 0.35 0.04", "O 82 (In3) 2.73 -0.46 -0.36", "O 155 (In4) 2.76 0.21 0.06", "O 172 (In4) 2.85 0.38 -0.17", "O 100 (In4) 2.92 0.47 -0.05", "In 64 (6 O, was 5 O) 2.93 -0.21 -0.11", "In 10 (5 O) 2.94 0.69 0.39", "In 36 (5 O) 2.97 0.21 0.15", "O 132 (In5, was In3) 3.09 -0.14 -0.23", "O 91 (In4) 3.34 0.39 0.03", "In 18 (5 O) 3.47 0.51 0.07", "O 92 (In4) 3.64 0.51 0.24", "O 104 (In4) 3.88 0.25 0.21", "O 94 (In4, was In3) 3.97 0.29 0.14", "O 112 (In4) 3.99 0.40 0.32", "O 141 (In4) 3.99 0.24 -0.01"]}, "initial-state_shifts_in_r²SCAN_of_the_cell's_107_O_other_than_a_hydroxyl's": {"mean_change_from_the_perfect_film_of_the_12_within_4_Å_eV": 0.03, "greatest_eV": {"here": 0.7, "at_the_same_sites_in_the_perfect_film": 0.82}, "number_over_+0.8_eV": {"here": 0, "at_the_same_sites_in_the_perfect_film": 1}}, "rough_addition_to_the_shifts_beside_the_defect_if_it_were_alone,_with_no_background_or_free_carriers,_as_a_point_charge_in_the_film's_calculated_static_permittivity_eV": -0.16, "mean_seconds_for_one_hole_on_16_vCPUs,_with_the_last_two_starting_from_r²SCAN's_orbitals": {"the start in PBEsol": 216, "r²SCAN": 334, "LAK": 549, "HSE06": 2105}, "run_times": ["r²SCAN ground state, with core levels and field gradients, in VASP, 2 runs (180 to 181 atoms): 506 to 821 s each on 16 vCPUs (AMD EPYC, Intel Xeon).", "single points with a core hole in r²SCAN, then LAK, then HSE06, in VASP, 3 runs (181 atoms): 2,383 to 3,650 s each on 16 vCPUs (AMD EPYC, Intel Xeon).", "LAK ground state, with core levels and field gradients, in VASP (181 atoms): 1,014 s on 16 vCPUs (AMD EPYC).", "HSE06 ground state, with core levels and field gradients, in VASP (181 atoms): 3,103 s on 16 vCPUs (Intel Xeon)."]}